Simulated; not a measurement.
{"material": "monolayer WS₂ on Cu(100)", "family": "contacts to monolayer semiconductors", "design": {"channel": "WS2", "contact": "Cu", "face": "(100)"}, "system": "monolayer WS₂ on Cu(100)", "channel": "WS₂", "contact": "Cu", "contact_structure": "fcc", "contact_face": "(100)", "method": "One unstrained sheet on a slab of the contact, relaxed in r²SCAN+rVV10 by our DFT code, with 0.1 eV of Gaussian smearing, from a structure that the learned potential PET-MAD had chosen and relaxed. The free sheet's HSE06 band edges, with spin–orbit shifts from r²SCAN in VASP, are placed by the electrostatic potential at the sheet's innermost atoms. The values are the cells' weighted mean.", "check_against_measurements": {"summary": "Against published spectra of 18 monolayers on clean conductors (such as those of Bruix et al.), hole barriers were 0.20 eV off (root mean square, and 0.64 at worst), and the change from one channel to another 0.13 eV off, while three monolayer transistors' electron barriers (Xing et al. and Liu et al.) were 0.16 to 0.63 eV under the calculated ones. The change from one contact to another is much less sure: in those spectra it was 0.23 eV off, no better than predicting no change (0.20), and in devices, mostly of thicker flakes that were calculated as one sheet, it was 0.34 eV off against 0.42, a gain that rests on one laboratory's series, with only 5 of 14 large calculated changes measured at half their size or more. One more measured contact gave no result, as its relaxation didn't settle. A later comparison, with one spectrum each of MoSSe, WSSe, PtTe₂, phosphorene, arsenene and PbI₂ (such as that of Sakano et al.), was worse: their hole barriers were 0.38 eV off (0.73 for phosphorene), and a change of channel 0.41 eV, against 0.73 for predicting none. Beyond those, only the dichalcogenides of Mo and W, PtSe₂, InSe and GaSe were compared. The other properties, the metallic compounds and most of the other contacts weren't.", "properties": {"electron barrier": {"bar": "missed, with an error of 0.23 eV in a change of contact in spectra, against 0.20 for predicting no change, though it met the bar in devices and, over all the spectra, for a change of channel", "least_change_taken_as_resolved": "0.45 eV"}, "hole barrier": {"bar": "missed, with an error of 0.23 eV in a change of contact in spectra, against 0.20 for predicting no change, though it met the bar in devices and, over all the spectra, for a change of channel", "least_change_taken_as_resolved": "0.45 eV"}}, "failed": {"a barrier's change between two contacts, against spectra": "an error in a change of 0.23 eV, against a bar of 0.40 and 0.20 for predicting no change, though it beat that against devices"}}, "limits": "This is an ideal, clean and static contact to an undoped sheet, unlike a metal that is evaporated straight onto one. The free sheet's edges are moved rigidly, which leaves out the contact's screening of the gap and the mixing of their states. Barriers read from transistors can be far lower. Only pure Fe, Co and Ni have spin, and no charge density wave is looked for, though a contact's free top layer can relax into one. The sheet can shift one thin slab's work function by up to about 0.3 eV.", "caution": "Some of these results are doubtful; see the notes after them.", "definitions": "The electron barrier is the sheet's conduction edge less the Fermi level, and the hole barrier the Fermi level less its valence edge. The spacing is between the two facing planes of atoms. The work of separation parts the two without letting either relax.", "free_sheet": {"structure": "2H", "lattice_A": [3.17, 3.17], "ionisation_energy_eV": 5.89, "electron_affinity_eV": 3.823}, "values": {"electron_barrier_eV": 0.623, "hole_barrier_eV": 1.443, "work_function_of_slab_underside_eV": 4.67, "vacuum_level_change_on_adding_sheet_eV": -0.187, "rigid_work_of_separation_J_per_m2": 0.92, "spacing_between_outer_planes_A": 2.322}, "cells": [{"contact_thickness": "5 planes", "contact_strains": [0.0153, -0.017], "area_A2": 139.2, "weight": 0.5, "values": {"electron_barrier_eV": 0.631, "hole_barrier_eV": 1.435, "work_function_of_slab_underside_eV": 4.642, "vacuum_level_change_on_adding_sheet_eV": -0.143, "rigid_work_of_separation_J_per_m2": 0.937, "spacing_between_outer_planes_A": 2.32}, "largest_force_eV_per_A": 0.033, "structure_from_learned_potential": {"cell_A": [[-3.17, 10.98, 0.0], [-12.678, 0.0, 0.0], [0.0, 0.0, 26.553]], "symbols": ["W", "S", "S", "W", "S", "S", "W", "S", "S", "W", "S", "S", "W", "S", "S", "W", "S", "S", "W", "S", "S", "W", "S", "S", "W", "S", "S", "W", "S", "S", "W", "S", "S", "W", "S", "S", "W", "S", "S", "W", "S", "S", "W", "S", "S", "W", "S", "S", "Cu", "Cu", "Cu", "Cu", "Cu", "Cu", "Cu", "Cu", "Cu", "Cu", "Cu", "Cu", "Cu", "Cu", "Cu", "Cu", "Cu", "Cu", "Cu", "Cu", "Cu", "Cu", "Cu", "Cu", "Cu", "Cu", "Cu", "Cu", "Cu", "Cu", "Cu", "Cu", "Cu", "Cu", "Cu", "Cu", "Cu", "Cu", "Cu", "Cu", "Cu", "Cu", "Cu", "Cu", "Cu", "Cu", "Cu", "Cu", "Cu", "Cu", "Cu", "Cu", "Cu", "Cu", "Cu", "Cu", "Cu", "Cu", "Cu", "Cu", "Cu", "Cu", "Cu", "Cu", "Cu", "Cu", "Cu", "Cu", "Cu", "Cu", "Cu", "Cu", "Cu", "Cu", "Cu", "Cu", "Cu", "Cu", "Cu", "Cu", "Cu", "Cu", "Cu", "Cu", "Cu", "Cu", "Cu", "Cu", "Cu", "Cu", "Cu", "Cu", "Cu", "Cu", "Cu", "Cu", "Cu", "Cu", "Cu", "Cu", "Cu", "Cu", "Cu", "Cu", "Cu", "Cu", "Cu", "Cu", "Cu", "Cu"], "positions_A": [[-12.131, 8.938, 17.993], [-12.119, 10.775, 19.54], [-12.13, 10.735, 16.391], [-13.709, 11.683, 17.983], [-13.707, 13.515, 19.534], [-13.7, 13.49, 16.391], [-15.295, 14.432, 17.978], [-15.298, 16.255, 19.545], [-15.29, 16.256, 16.409], [-16.882, 17.184, 17.988], [-16.887, 19.011, 19.553], [-16.887, 19.014, 16.418], [-8.958, 8.942, 17.973], [-8.954, 10.778, 19.528], [-8.944, 10.768, 16.383], [-10.537, 11.676, 17.964], [-10.538, 13.511, 19.524], [-10.541, 13.514, 16.378], [-12.123, 14.421, 17.972], [-12.123, 16.252, 19.538], [-12.143, 16.258, 16.394], [-13.714, 17.168, 17.989], [-13.706, 19.005, 19.545], [-13.734, 18.986, 16.403], [-5.79, 8.963, 17.975], [-5.797, 10.794, 19.533], [-5.787, 10.81, 16.393], [-7.378, 11.706, 17.968], [-7.379, 13.538, 19.524], [-7.389, 13.56, 16.383], [-8.967, 14.451, 17.968], [-8.96, 16.277, 19.533], [-8.977, 16.293, 16.389], [-10.548, 17.186, 17.978], [-10.542, 19.02, 19.535], [-10.541, 19.015, 16.398], [-2.623, 8.958, 17.992], [-2.625, 10.791, 19.545], [-2.628, 10.784, 16.407], [-4.211, 11.712, 17.981], [-4.212, 13.539, 19.534], [-4.204, 13.532, 16.382], [-5.794, 14.458, 17.969], [-5.799, 16.276, 19.534], [-5.776, 16.286, 16.386], [-7.378, 17.198, 17.97], [-7.383, 19.022, 19.538], [-7.36, 19.04, 16.397], [0.037, -0.031, 14.135], [-1.62, 5.468, 14.122], [-1.979, 2.946, 14.116], [-2.451, 0.446, 14.129], [-3.64, 8.446, 14.132], [-4.033, 5.949, 14.084], [-4.43, 3.435, 14.128], [-4.919, 0.986, 14.092], [-6.085, 8.958, 14.088], [-6.462, 6.459, 14.107], [-6.898, 3.993, 14.098], [-7.372, 1.556, 14.119], [-8.524, 9.508, 14.102], [-8.906, 7.006, 14.093], [-9.351, 4.552, 14.132], [-9.833, 2.054, 14.129], [-10.96, 10.029, 14.102], [-11.338, 7.53, 14.133], [-11.835, 5.027, 14.133], [-12.253, 2.496, 14.1], [-13.369, 10.502, 14.112], [-13.822, 7.988, 14.135], [-11.238, 0.998, 12.355], [-12.822, 6.488, 12.355], [-13.254, 3.993, 12.355], [-1.008, 1.497, 12.355], [-14.839, 9.482, 12.355], [-2.593, 6.987, 12.355], [-3.026, 4.492, 12.355], [-3.458, 1.996, 12.355], [-4.61, 9.982, 12.355], [-5.042, 7.486, 12.355], [-5.475, 4.991, 12.355], [-5.907, 2.495, 12.355], [-7.059, 10.481, 12.355], [-7.492, 7.985, 12.355], [-7.924, 5.49, 12.355], [-8.356, 2.994, 12.355], [-6.339, 0.0, 12.355], [-9.941, 8.484, 12.355], [-10.373, 5.989, 12.355], [-10.805, 3.494, 12.355], [-8.788, 0.499, 12.355], [-12.39, 8.983, 12.355], [-9.797, 1.996, 10.552], [-11.382, 7.486, 10.552], [-11.814, 4.991, 10.552], [-12.246, 2.495, 10.552], [-13.398, 10.481, 10.552], [-13.831, 7.985, 10.552], [-14.263, 5.49, 10.552], [-2.017, 2.994, 10.552], [-12.678, 0.0, 10.552], [-3.602, 8.484, 10.552], [-4.034, 5.989, 10.552], [-4.466, 3.494, 10.552], [-2.449, 0.499, 10.552], [-6.051, 8.983, 10.552], [-6.483, 6.488, 10.552], [-6.915, 3.993, 10.552], [-4.898, 0.998, 10.552], [-8.5, 9.482, 10.552], [-8.932, 6.987, 10.552], [-9.365, 4.492, 10.552], [-7.348, 1.497, 10.552], [-10.949, 9.982, 10.552], [-8.356, 2.994, 8.741], [-9.941, 8.484, 8.741], [-10.373, 5.989, 8.741], [-10.805, 3.494, 8.741], [-8.788, 0.499, 8.741], [-12.39, 8.983, 8.741], [-12.822, 6.488, 8.741], [-13.254, 3.993, 8.741], [-11.238, 0.998, 8.741], [-14.839, 9.482, 8.741], [-2.593, 6.987, 8.741], [-3.026, 4.492, 8.741], [-1.008, 1.497, 8.741], [-4.61, 9.982, 8.741], [-5.042, 7.486, 8.741], [-5.475, 4.991, 8.741], [-3.458, 1.996, 8.741], [-7.059, 10.481, 8.741], [-7.492, 7.985, 8.741], [-7.924, 5.49, 8.741], [-5.907, 2.495, 8.741], [-6.339, 0.0, 8.741], [-6.915, 3.993, 7.0], [-8.5, 9.482, 7.0], [-8.932, 6.987, 7.0], [-9.365, 4.492, 7.0], [-7.348, 1.497, 7.0], [-10.949, 9.982, 7.0], [-11.382, 7.486, 7.0], [-11.814, 4.991, 7.0], [-9.797, 1.996, 7.0], [-13.398, 10.481, 7.0], [-13.831, 7.985, 7.0], [-1.585, 5.49, 7.0], [-12.246, 2.495, 7.0], [0.0, 0.0, 7.0], [-3.602, 8.484, 7.0], [-4.034, 5.989, 7.0], [-2.017, 2.994, 7.0], [-2.449, 0.499, 7.0], [-6.051, 8.983, 7.0], [-6.483, 6.488, 7.0], [-4.466, 3.494, 7.0], [-4.898, 0.998, 7.0]]}, "structure_after_dft": {"cell_A": [[-3.17, 10.98, 0.0], [-12.678, 0.0, 0.0], [0.0, 0.0, 26.553]], "symbols": ["W", "S", "S", "W", "S", "S", "W", "S", "S", "W", "S", "S", "W", "S", "S", "W", "S", "S", "W", "S", "S", "W", "S", "S", "W", "S", "S", "W", "S", "S", "W", "S", "S", "W", "S", "S", "W", "S", "S", "W", "S", "S", "W", "S", "S", "W", "S", "S", "Cu", "Cu", "Cu", "Cu", "Cu", "Cu", "Cu", "Cu", "Cu", "Cu", "Cu", "Cu", "Cu", "Cu", "Cu", "Cu", "Cu", "Cu", "Cu", "Cu", "Cu", "Cu", "Cu", "Cu", "Cu", "Cu", "Cu", "Cu", "Cu", "Cu", "Cu", "Cu", "Cu", "Cu", "Cu", "Cu", "Cu", "Cu", "Cu", "Cu", "Cu", "Cu", "Cu", "Cu", "Cu", "Cu", "Cu", "Cu", "Cu", "Cu", "Cu", "Cu", "Cu", "Cu", "Cu", "Cu", "Cu", "Cu", "Cu", "Cu", "Cu", "Cu", "Cu", "Cu", "Cu", "Cu", "Cu", "Cu", "Cu", "Cu", "Cu", "Cu", "Cu", "Cu", "Cu", "Cu", "Cu", "Cu", "Cu", "Cu", "Cu", "Cu", "Cu", "Cu", "Cu", "Cu", "Cu", "Cu", "Cu", "Cu", "Cu", "Cu", "Cu", "Cu", "Cu", "Cu", "Cu", "Cu", "Cu", "Cu", "Cu", "Cu", "Cu", "Cu", "Cu", "Cu", "Cu", "Cu", "Cu", "Cu"], "positions_A": [[-12.127, 8.938, 18.026], [-12.115, 10.776, 19.579], [-12.134, 10.733, 16.417], [-13.709, 11.683, 18.017], [-13.705, 13.515, 19.577], [-13.687, 13.486, 16.421], [-15.289, 14.431, 18.009], [-15.295, 16.256, 19.582], [-15.274, 16.255, 16.438], [-16.872, 17.189, 18.017], [-16.884, 19.013, 19.59], [-16.881, 19.021, 16.444], [-8.96, 8.938, 17.998], [-8.947, 10.775, 19.556], [-8.943, 10.766, 16.405], [-10.538, 11.675, 17.998], [-10.528, 13.507, 19.564], [-10.541, 13.506, 16.411], [-12.118, 14.419, 18.012], [-12.114, 16.253, 19.578], [-12.148, 16.245, 16.424], [-13.707, 17.168, 18.025], [-13.699, 19.007, 19.582], [-13.742, 18.978, 16.426], [-5.786, 8.971, 17.99], [-5.801, 10.794, 19.562], [-5.779, 10.832, 16.416], [-7.374, 11.716, 17.992], [-7.38, 13.543, 19.559], [-7.389, 13.577, 16.404], [-8.964, 14.454, 17.996], [-8.956, 16.285, 19.558], [-8.981, 16.298, 16.403], [-10.551, 17.186, 18.001], [-10.536, 19.022, 19.558], [-10.544, 19.015, 16.408], [-2.615, 8.968, 18.023], [-2.626, 10.796, 19.586], [-2.633, 10.797, 16.436], [-4.208, 11.721, 18.016], [-4.213, 13.548, 19.575], [-4.207, 13.542, 16.416], [-5.792, 14.465, 18.0], [-5.8, 16.288, 19.566], [-5.76, 16.295, 16.413], [-7.372, 17.206, 17.989], [-7.385, 19.026, 19.562], [-7.341, 19.056, 16.421], [0.058, -0.038, 14.135], [-1.642, 5.461, 14.108], [-1.966, 2.934, 14.107], [-2.454, 0.429, 14.125], [-3.656, 8.435, 14.126], [-4.039, 5.939, 14.057], [-4.428, 3.427, 14.114], [-4.932, 0.988, 14.068], [-6.098, 8.951, 14.058], [-6.458, 6.462, 14.086], [-6.903, 4.002, 14.064], [-7.376, 1.573, 14.114], [-8.518, 9.517, 14.086], [-8.901, 7.014, 14.052], [-9.352, 4.572, 14.128], [-9.84, 2.058, 14.122], [-10.952, 10.028, 14.071], [-11.325, 7.537, 14.125], [-11.849, 5.038, 14.136], [-12.252, 2.487, 14.068], [-13.351, 10.495, 14.089], [-13.817, 7.991, 14.139], [-11.238, 0.998, 12.336], [-12.822, 6.488, 12.336], [-13.254, 3.993, 12.336], [-1.008, 1.497, 12.336], [-14.839, 9.482, 12.336], [-2.593, 6.987, 12.336], [-3.026, 4.492, 12.336], [-3.458, 1.996, 12.336], [-4.61, 9.982, 12.336], [-5.042, 7.486, 12.336], [-5.475, 4.991, 12.336], [-5.907, 2.495, 12.336], [-7.059, 10.481, 12.336], [-7.492, 7.985, 12.336], [-7.924, 5.49, 12.336], [-8.356, 2.994, 12.336], [-6.339, 0.0, 12.336], [-9.941, 8.484, 12.336], [-10.373, 5.989, 12.336], [-10.805, 3.494, 12.336], [-8.788, 0.499, 12.336], [-12.39, 8.983, 12.336], [-9.797, 1.996, 10.534], [-11.382, 7.486, 10.534], [-11.814, 4.991, 10.534], [-12.246, 2.495, 10.534], [-13.398, 10.481, 10.534], [-13.831, 7.985, 10.534], [-14.263, 5.49, 10.534], [-2.017, 2.994, 10.534], [-12.678, 0.0, 10.534], [-3.602, 8.484, 10.534], [-4.034, 5.989, 10.534], [-4.466, 3.494, 10.534], [-2.449, 0.499, 10.534], [-6.051, 8.983, 10.534], [-6.483, 6.488, 10.534], [-6.915, 3.993, 10.534], [-4.898, 0.998, 10.534], [-8.5, 9.482, 10.534], [-8.932, 6.987, 10.534], [-9.365, 4.492, 10.534], [-7.348, 1.497, 10.534], [-10.949, 9.982, 10.534], [-8.356, 2.994, 8.738], [-9.941, 8.484, 8.738], [-10.373, 5.989, 8.738], [-10.805, 3.494, 8.738], [-8.788, 0.499, 8.738], [-12.39, 8.983, 8.738], [-12.822, 6.488, 8.738], [-13.254, 3.993, 8.738], [-11.238, 0.998, 8.738], [-14.839, 9.482, 8.738], [-2.593, 6.987, 8.738], [-3.026, 4.492, 8.738], [-1.008, 1.497, 8.738], [-4.61, 9.982, 8.738], [-5.042, 7.486, 8.738], [-5.475, 4.991, 8.738], [-3.458, 1.996, 8.738], [-7.059, 10.481, 8.738], [-7.492, 7.985, 8.738], [-7.924, 5.49, 8.738], [-5.907, 2.495, 8.738], [-6.339, 0.0, 8.738], [-6.915, 3.993, 7.004], [-8.5, 9.482, 7.004], [-8.932, 6.987, 7.004], [-9.365, 4.492, 7.004], [-7.348, 1.497, 7.004], [-10.949, 9.982, 7.004], [-11.382, 7.486, 7.004], [-11.814, 4.991, 7.004], [-9.797, 1.996, 7.004], [-13.398, 10.481, 7.004], [-13.831, 7.985, 7.004], [-1.585, 5.49, 7.004], [-12.246, 2.495, 7.004], [0.0, 0.0, 7.004], [-3.602, 8.484, 7.004], [-4.034, 5.989, 7.004], [-2.017, 2.994, 7.004], [-2.449, 0.499, 7.004], [-6.051, 8.983, 7.004], [-6.483, 6.488, 7.004], [-4.466, 3.494, 7.004], [-4.898, 0.998, 7.004]]}}, {"contact_thickness": "6 planes", "contact_strains": [0.0153, -0.017], "area_A2": 139.2, "weight": 0.5, "values": {"electron_barrier_eV": 0.616, "hole_barrier_eV": 1.451, "work_function_of_slab_underside_eV": 4.699, "vacuum_level_change_on_adding_sheet_eV": -0.23, "rigid_work_of_separation_J_per_m2": 0.903, "spacing_between_outer_planes_A": 2.324}, "largest_force_eV_per_A": 0.036, "structure_from_learned_potential": {"cell_A": [[-3.17, 10.98, 0.0], [-12.678, 0.0, 0.0], [0.0, 0.0, 28.352]], "symbols": ["W", "S", "S", "W", "S", "S", "W", "S", "S", "W", "S", "S", "W", "S", "S", "W", "S", "S", "W", "S", "S", "W", "S", "S", "W", "S", "S", "W", "S", "S", "W", "S", "S", "W", "S", "S", "W", "S", "S", "W", "S", "S", "W", "S", "S", "W", "S", "S", "Cu", "Cu", "Cu", "Cu", "Cu", "Cu", "Cu", "Cu", "Cu", "Cu", "Cu", "Cu", "Cu", "Cu", "Cu", "Cu", "Cu", "Cu", "Cu", "Cu", "Cu", "Cu", "Cu", "Cu", "Cu", "Cu", "Cu", "Cu", "Cu", "Cu", "Cu", "Cu", "Cu", "Cu", "Cu", "Cu", "Cu", "Cu", "Cu", "Cu", "Cu", "Cu", "Cu", "Cu", "Cu", "Cu", "Cu", "Cu", "Cu", "Cu", "Cu", "Cu", "Cu", "Cu", "Cu", "Cu", "Cu", "Cu", "Cu", "Cu", "Cu", "Cu", "Cu", "Cu", "Cu", "Cu", "Cu", "Cu", "Cu", "Cu", "Cu", "Cu", "Cu", "Cu", "Cu", "Cu", "Cu", "Cu", "Cu", "Cu", "Cu", "Cu", "Cu", "Cu", "Cu", "Cu", "Cu", "Cu", "Cu", "Cu", "Cu", "Cu", "Cu", "Cu", "Cu", "Cu", "Cu", "Cu", "Cu", "Cu", "Cu", "Cu", "Cu", "Cu", "Cu", "Cu", "Cu", "Cu", "Cu", "Cu", "Cu", "Cu", "Cu", "Cu", "Cu", "Cu", "Cu", "Cu", "Cu", "Cu", "Cu", "Cu", "Cu", "Cu", "Cu", "Cu", "Cu", "Cu", "Cu", "Cu", "Cu", "Cu"], "positions_A": [[-12.132, 8.938, 19.792], [-12.12, 10.775, 21.34], [-12.132, 10.735, 18.191], [-13.71, 11.683, 19.782], [-13.708, 13.515, 21.333], [-13.701, 13.49, 18.191], [-15.296, 14.432, 19.777], [-15.299, 16.256, 21.344], [-15.291, 16.256, 18.209], [-16.883, 17.184, 19.787], [-16.888, 19.011, 21.352], [-16.888, 19.015, 18.218], [-8.959, 8.943, 19.772], [-8.955, 10.779, 21.327], [-8.945, 10.768, 18.183], [-10.538, 11.676, 19.763], [-10.539, 13.511, 21.323], [-10.542, 13.514, 18.178], [-12.124, 14.421, 19.772], [-12.124, 16.252, 21.337], [-12.144, 16.258, 18.193], [-13.715, 17.168, 19.788], [-13.707, 19.005, 21.344], [-13.734, 18.986, 18.202], [-5.791, 8.963, 19.774], [-5.798, 10.794, 21.332], [-5.788, 10.811, 18.193], [-7.379, 11.706, 19.767], [-7.38, 13.538, 21.324], [-7.39, 13.56, 18.183], [-8.968, 14.451, 19.768], [-8.961, 16.277, 21.332], [-8.978, 16.294, 18.189], [-10.548, 17.186, 19.777], [-10.543, 19.02, 21.335], [-10.542, 19.016, 18.197], [-2.624, 8.959, 19.791], [-2.626, 10.791, 21.344], [-2.629, 10.784, 18.206], [-4.212, 11.713, 19.78], [-4.213, 13.539, 21.334], [-4.206, 13.532, 18.182], [-5.794, 14.458, 19.768], [-5.8, 16.277, 21.333], [-5.777, 16.287, 18.186], [-7.379, 17.199, 19.769], [-7.383, 19.022, 21.337], [-7.361, 19.041, 18.196], [0.038, -0.032, 15.933], [-1.621, 5.468, 15.92], [-1.978, 2.945, 15.914], [-2.451, 0.445, 15.928], [-3.64, 8.445, 15.931], [-4.032, 5.947, 15.882], [-4.429, 3.433, 15.926], [-4.919, 0.986, 15.889], [-6.085, 8.957, 15.885], [-6.461, 6.458, 15.905], [-6.897, 3.992, 15.896], [-7.372, 1.557, 15.917], [-8.524, 9.508, 15.9], [-8.905, 7.006, 15.891], [-9.35, 4.552, 15.93], [-9.833, 2.055, 15.928], [-10.96, 10.03, 15.9], [-11.337, 7.531, 15.932], [-11.835, 5.027, 15.931], [-12.252, 2.495, 15.897], [-13.368, 10.503, 15.91], [-13.822, 7.988, 15.933], [-11.238, 0.998, 14.151], [-12.822, 6.488, 14.151], [-13.254, 3.993, 14.151], [-1.008, 1.497, 14.151], [-14.839, 9.482, 14.151], [-2.593, 6.987, 14.151], [-3.026, 4.492, 14.151], [-3.458, 1.996, 14.151], [-4.61, 9.982, 14.151], [-5.042, 7.486, 14.151], [-5.475, 4.991, 14.151], [-5.907, 2.495, 14.151], [-7.059, 10.481, 14.151], [-7.492, 7.985, 14.151], [-7.924, 5.49, 14.151], [-8.356, 2.994, 14.151], [-6.339, 0.0, 14.151], [-9.941, 8.484, 14.151], [-10.373, 5.989, 14.151], [-10.805, 3.494, 14.151], [-8.788, 0.499, 14.151], [-12.39, 8.983, 14.151], [-9.797, 1.996, 12.35], [-11.382, 7.486, 12.35], [-11.814, 4.991, 12.35], [-12.246, 2.495, 12.35], [-13.398, 10.481, 12.35], [-13.831, 7.985, 12.35], [-14.263, 5.49, 12.35], [-2.017, 2.994, 12.35], [-12.678, 0.0, 12.35], [-3.602, 8.484, 12.35], [-4.034, 5.989, 12.35], [-4.466, 3.494, 12.35], [-2.449, 0.499, 12.35], [-6.051, 8.983, 12.35], [-6.483, 6.488, 12.35], [-6.915, 3.993, 12.35], [-4.898, 0.998, 12.35], [-8.5, 9.482, 12.35], [-8.932, 6.987, 12.35], [-9.365, 4.492, 12.35], [-7.348, 1.497, 12.35], [-10.949, 9.982, 12.35], [-8.356, 2.994, 10.552], [-9.941, 8.484, 10.552], [-10.373, 5.989, 10.552], [-10.805, 3.494, 10.552], [-8.788, 0.499, 10.552], [-12.39, 8.983, 10.552], [-12.822, 6.488, 10.552], [-13.254, 3.993, 10.552], [-11.238, 0.998, 10.552], [-14.839, 9.482, 10.552], [-2.593, 6.987, 10.552], [-3.026, 4.492, 10.552], [-1.008, 1.497, 10.552], [-4.61, 9.982, 10.552], [-5.042, 7.486, 10.552], [-5.475, 4.991, 10.552], [-3.458, 1.996, 10.552], [-7.059, 10.481, 10.552], [-7.492, 7.985, 10.552], [-7.924, 5.49, 10.552], [-5.907, 2.495, 10.552], [-6.339, 0.0, 10.552], [-6.915, 3.993, 8.743], [-8.5, 9.482, 8.743], [-8.932, 6.987, 8.743], [-9.365, 4.492, 8.743], [-7.348, 1.497, 8.743], [-10.949, 9.982, 8.743], [-11.382, 7.486, 8.743], [-11.814, 4.991, 8.743], [-9.797, 1.996, 8.743], [-13.398, 10.481, 8.743], [-13.831, 7.985, 8.743], [-1.585, 5.49, 8.743], [-12.246, 2.495, 8.743], [0.0, 0.0, 8.743], [-3.602, 8.484, 8.743], [-4.034, 5.989, 8.743], [-2.017, 2.994, 8.743], [-2.449, 0.499, 8.743], [-6.051, 8.983, 8.743], [-6.483, 6.488, 8.743], [-4.466, 3.494, 8.743], [-4.898, 0.998, 8.743], [-5.475, 4.991, 7.0], [-7.059, 10.481, 7.0], [-7.492, 7.985, 7.0], [-7.924, 5.49, 7.0], [-5.907, 2.495, 7.0], [-6.339, 0.0, 7.0], [-9.941, 8.484, 7.0], [-10.373, 5.989, 7.0], [-8.356, 2.994, 7.0], [-8.788, 0.499, 7.0], [-12.39, 8.983, 7.0], [-12.822, 6.488, 7.0], [-10.805, 3.494, 7.0], [-11.238, 0.998, 7.0], [-14.839, 9.482, 7.0], [-2.593, 6.987, 7.0], [-13.254, 3.993, 7.0], [-1.008, 1.497, 7.0], [-4.61, 9.982, 7.0], [-5.042, 7.486, 7.0], [-3.026, 4.492, 7.0], [-3.458, 1.996, 7.0]]}, "structure_after_dft": {"cell_A": [[-3.17, 10.98, 0.0], [-12.678, 0.0, 0.0], [0.0, 0.0, 28.352]], "symbols": ["W", "S", "S", "W", "S", "S", "W", "S", "S", "W", "S", "S", "W", "S", "S", "W", "S", "S", "W", "S", "S", "W", "S", "S", "W", "S", "S", "W", "S", "S", "W", "S", "S", "W", "S", "S", "W", "S", "S", "W", "S", "S", "W", "S", "S", "W", "S", "S", "Cu", "Cu", "Cu", "Cu", "Cu", "Cu", "Cu", "Cu", "Cu", "Cu", "Cu", "Cu", "Cu", "Cu", "Cu", "Cu", "Cu", "Cu", "Cu", "Cu", "Cu", "Cu", "Cu", "Cu", "Cu", "Cu", "Cu", "Cu", "Cu", "Cu", "Cu", "Cu", "Cu", "Cu", "Cu", "Cu", "Cu", "Cu", "Cu", "Cu", "Cu", "Cu", "Cu", "Cu", "Cu", "Cu", "Cu", "Cu", "Cu", "Cu", "Cu", "Cu", "Cu", "Cu", "Cu", "Cu", "Cu", "Cu", "Cu", "Cu", "Cu", "Cu", "Cu", "Cu", "Cu", "Cu", "Cu", "Cu", "Cu", "Cu", "Cu", "Cu", "Cu", "Cu", "Cu", "Cu", "Cu", "Cu", "Cu", "Cu", "Cu", "Cu", "Cu", "Cu", "Cu", "Cu", "Cu", "Cu", "Cu", "Cu", "Cu", "Cu", "Cu", "Cu", "Cu", "Cu", "Cu", "Cu", "Cu", "Cu", "Cu", "Cu", "Cu", "Cu", "Cu", "Cu", "Cu", "Cu", "Cu", "Cu", "Cu", "Cu", "Cu", "Cu", "Cu", "Cu", "Cu", "Cu", "Cu", "Cu", "Cu", "Cu", "Cu", "Cu", "Cu", "Cu", "Cu", "Cu", "Cu", "Cu", "Cu", "Cu"], "positions_A": [[-12.129, 8.937, 19.833], [-12.116, 10.776, 21.384], [-12.136, 10.732, 18.224], [-13.71, 11.683, 19.823], [-13.706, 13.515, 21.382], [-13.688, 13.486, 18.227], [-15.29, 14.431, 19.815], [-15.296, 16.256, 21.388], [-15.275, 16.254, 18.243], [-16.873, 17.188, 19.823], [-16.886, 19.014, 21.395], [-16.882, 19.021, 18.25], [-8.961, 8.938, 19.804], [-8.948, 10.775, 21.361], [-8.944, 10.766, 18.211], [-10.538, 11.675, 19.803], [-10.53, 13.507, 21.369], [-10.542, 13.506, 18.216], [-12.12, 14.418, 19.817], [-12.115, 16.253, 21.383], [-12.15, 16.244, 18.23], [-13.709, 17.167, 19.832], [-13.7, 19.007, 21.387], [-13.743, 18.977, 18.233], [-5.787, 8.971, 19.796], [-5.802, 10.795, 21.366], [-5.78, 10.832, 18.221], [-7.375, 11.716, 19.797], [-7.381, 13.543, 21.363], [-7.391, 13.577, 18.21], [-8.966, 14.453, 19.802], [-8.958, 16.285, 21.363], [-8.982, 16.299, 18.21], [-10.553, 17.186, 19.807], [-10.537, 19.023, 21.363], [-10.545, 19.015, 18.214], [-2.616, 8.968, 19.829], [-2.627, 10.796, 21.391], [-2.634, 10.797, 18.241], [-4.21, 11.721, 19.821], [-4.214, 13.548, 21.38], [-4.208, 13.543, 18.222], [-5.794, 14.466, 19.806], [-5.801, 16.288, 21.371], [-5.76, 16.296, 18.219], [-7.373, 17.206, 19.795], [-7.386, 19.027, 21.368], [-7.342, 19.056, 18.227], [0.057, -0.04, 15.938], [-1.641, 5.46, 15.91], [-1.967, 2.932, 15.909], [-2.455, 0.427, 15.927], [-3.656, 8.433, 15.929], [-4.038, 5.936, 15.858], [-4.428, 3.425, 15.917], [-4.932, 0.987, 15.871], [-6.098, 8.95, 15.859], [-6.457, 6.461, 15.887], [-6.903, 4.003, 15.865], [-7.376, 1.575, 15.917], [-8.518, 9.518, 15.886], [-8.9, 7.016, 15.853], [-9.352, 4.574, 15.931], [-9.839, 2.06, 15.925], [-10.951, 10.031, 15.872], [-11.325, 7.54, 15.929], [-11.849, 5.04, 15.939], [-12.252, 2.487, 15.869], [-13.351, 10.496, 15.892], [-13.818, 7.991, 15.943], [-11.238, 0.998, 14.133], [-12.822, 6.488, 14.133], [-13.254, 3.993, 14.133], [-1.008, 1.497, 14.133], [-14.839, 9.482, 14.133], [-2.593, 6.987, 14.133], [-3.026, 4.492, 14.133], [-3.458, 1.996, 14.133], [-4.61, 9.982, 14.133], [-5.042, 7.486, 14.133], [-5.475, 4.991, 14.133], [-5.907, 2.495, 14.133], [-7.059, 10.481, 14.133], [-7.492, 7.985, 14.133], [-7.924, 5.49, 14.133], [-8.356, 2.994, 14.133], [-6.339, 0.0, 14.133], [-9.941, 8.484, 14.133], [-10.373, 5.989, 14.133], [-10.805, 3.494, 14.133], [-8.788, 0.499, 14.133], [-12.39, 8.983, 14.133], [-9.797, 1.996, 12.329], [-11.382, 7.486, 12.329], [-11.814, 4.991, 12.329], [-12.246, 2.495, 12.329], [-13.398, 10.481, 12.329], [-13.831, 7.985, 12.329], [-14.263, 5.49, 12.329], [-2.017, 2.994, 12.329], [-12.678, 0.0, 12.329], [-3.602, 8.484, 12.329], [-4.034, 5.989, 12.329], [-4.466, 3.494, 12.329], [-2.449, 0.499, 12.329], [-6.051, 8.983, 12.329], [-6.483, 6.488, 12.329], [-6.915, 3.993, 12.329], [-4.898, 0.998, 12.329], [-8.5, 9.482, 12.329], [-8.932, 6.987, 12.329], [-9.365, 4.492, 12.329], [-7.348, 1.497, 12.329], [-10.949, 9.982, 12.329], [-8.356, 2.994, 10.537], [-9.941, 8.484, 10.537], [-10.373, 5.989, 10.537], [-10.805, 3.494, 10.537], [-8.788, 0.499, 10.537], [-12.39, 8.983, 10.537], [-12.822, 6.488, 10.537], [-13.254, 3.993, 10.537], [-11.238, 0.998, 10.537], [-14.839, 9.482, 10.537], [-2.593, 6.987, 10.537], [-3.026, 4.492, 10.537], [-1.008, 1.497, 10.537], [-4.61, 9.982, 10.537], [-5.042, 7.486, 10.537], [-5.475, 4.991, 10.537], [-3.458, 1.996, 10.537], [-7.059, 10.481, 10.537], [-7.492, 7.985, 10.537], [-7.924, 5.49, 10.537], [-5.907, 2.495, 10.537], [-6.339, 0.0, 10.537], [-6.915, 3.993, 8.742], [-8.5, 9.482, 8.742], [-8.932, 6.987, 8.742], [-9.365, 4.492, 8.742], [-7.348, 1.497, 8.742], [-10.949, 9.982, 8.742], [-11.382, 7.486, 8.742], [-11.814, 4.991, 8.742], [-9.797, 1.996, 8.742], [-13.398, 10.481, 8.742], [-13.831, 7.985, 8.742], [-1.585, 5.49, 8.742], [-12.246, 2.495, 8.742], [0.0, 0.0, 8.742], [-3.602, 8.484, 8.742], [-4.034, 5.989, 8.742], [-2.017, 2.994, 8.742], [-2.449, 0.499, 8.742], [-6.051, 8.983, 8.742], [-6.483, 6.488, 8.742], [-4.466, 3.494, 8.742], [-4.898, 0.998, 8.742], [-5.475, 4.991, 7.0], [-7.059, 10.481, 7.0], [-7.492, 7.985, 7.0], [-7.924, 5.49, 7.0], [-5.907, 2.495, 7.0], [-6.339, 0.0, 7.0], [-9.941, 8.484, 7.0], [-10.373, 5.989, 7.0], [-8.356, 2.994, 7.0], [-8.788, 0.499, 7.0], [-12.39, 8.983, 7.0], [-12.822, 6.488, 7.0], [-10.805, 3.494, 7.0], [-11.238, 0.998, 7.0], [-14.839, 9.482, 7.0], [-2.593, 6.987, 7.0], [-13.254, 3.993, 7.0], [-1.008, 1.497, 7.0], [-4.61, 9.982, 7.0], [-5.042, 7.486, 7.0], [-3.026, 4.492, 7.0], [-3.458, 1.996, 7.0]]}}], "notes_on_the_results": {"notes": ["some of the sheet's atoms lie about a bond's length from the contact's, so mixed states may lie in its gap"]}, "run_times": ["starting structure from the learned potential PET-MAD, 2 runs (158 to 180 atoms): 100 to 106 s each on 16 vCPUs (AMD EPYC).", "r²SCAN+rVV10 relaxation in our DFT code, 2 runs (158 to 180 atoms): 1,351 to 2,036 s each on 60 vCPUs (Intel Xeon).", "r²SCAN+rVV10 single point in our DFT code, 2 runs (158 to 180 atoms): 374 to 453 s each on 60 vCPUs (AMD EPYC).", "r²SCAN+rVV10 single points on the whole and its two parts in our DFT code, 2 runs (158 to 180 atoms): 326 to 452 s each on 60 vCPUs (AMD EPYC, Intel Xeon)."]}